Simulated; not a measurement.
{"formula": "Ag4CuF6", "space_group": "P4/mnc", "property": "relaxed structure and formation energy", "method": {"name": "r²SCAN+U (U = 3 eV on Cu)", "program": "dft", "known_error": "On oxides, oxysalts and halides of mono- and divalent Cu in our tests, each left out of the fit of its elements' energies, it missed measured formation enthalpies by 0.02 eV per atom on average. Its competing phases and elements may have used any of our builds. Put on one zero, their energies agreed within 0.13 meV per atom in nine of ten, but about one magnetic run in fifty ended in another state."}, "notes": ["A learned potential took the relaxation's first steps, and DFT finished it. No distortion of lower symmetry was looked for, except any that an order of spins or orbitals brings, so the crystal may be unstable against one.", "The hull is built from a list of measured and predicted phases of these elements, in the same method. Most of those were relaxed by a learned potential and then loosely by DFT, which in a few left the potential's cell as it was.", "The energies of the metals with a U, and of O₂, F₂ and Cl₂, each have a shift that is fitted to measured formation enthalpies.", "A label such as F1 counts that element's sites, in the structure's order.", "The formation energy is relative to fcc Ag, Cu's fitted energy and F₂'s fitted energy.", "Our list of phases has no other structure of this formula, so none was compared.", "In our tests on five chlorides and bromides, the gap in r²SCAN with a U was up to 1.5 eV too narrow. We have tested no fluoride, whose gap may be several eV too narrow.", "r²SCAN+U can choose the wrong magnetic order, or give one to a crystal that really has none.", "Where Cu is beyond divalent, the gap and the moments can be false: r²SCAN with a U gave both to LaCuO₃, whose films are paramagnetic metals (Wang et al., arXiv:2504.07369, 2025)."], "caution": "Some of these results are doubtful; see the notes after them.", "values": {"formation_energy_eV_per_atom": -1.324, "energy_above_hull_meV_per_atom": 50, "band_gap_eV": 1.07, "gap_is_direct": true, "least_direct_gap_eV": 1.07, "density_g_per_cm3": 6.72, "volume_Å3_per_atom": 13.68, "magnetic_order": "ferromagnetic", "kind_of_order_is_decided_in_this_method": false, "net_moment_μB_per_formula_unit": 1.0, "dimensions_of_bonding": 3, "is_polar": false, "nearest_neighbours_Å": {"Cu–F": 1.87, "Ag–F": 2.45}, "neighbours": {"Ag": "8 F (6 at 2.45 to 2.55 and 2 at 2.89 Å) and 1 Ag at 2.80 Å [distorted AgF₈ triangular dodecahedron]", "Cu": "6 F (2 at 1.87 and 4 at 2.12 Å, the nearest two 180° apart) [CuF₆ octahedron, uneven bonds]", "F1": "1 Cu at 1.87 Å and 4 Ag at 2.55 Å", "F2": "1 Cu at 2.12 Å and 6 Ag (2 at 2.45, 2 at 2.54 and 2 at 2.89 Å)"}, "shortest_distances_of_other_pairs_Å": {"Ag–Cu": 3.06}, "lowest_mixture_of_other_formulas": [{"formula": "Ag2CuF4", "space_group": "P2_1/c", "share_of_atoms": 0.636, "formation_energy_eV_per_atom": -1.491, "structure_is_from": "our own calculations"}, {"formula": "AgF", "space_group": "P6_3/mmc", "share_of_atoms": 0.364, "formation_energy_eV_per_atom": -1.169, "structure_is_from": "our own calculations"}], "energy_above_that_mixture_meV_per_atom": 50}, "structure": {"cell": {"a": 6.659, "c": 6.789}, "sites": [["Ag", "8g", 0.1484, 0.6484, 0.25], ["Cu", "2a", 0, 0, 0], ["F", "4e", 0, 0, 0.2749], ["F", "8h", 0.1113, 0.2986, 0]], "relaxed_in": "r²SCAN+U (U = 3 eV on Cu)", "before_relaxation": {"source": "a calculated one from the Alexandria database", "space_group": "P4/mnc", "cell": {"a": 6.828, "c": 6.881}, "sites": [["Ag", "8g", 0.1487, 0.6487, 0.25], ["Cu", "2a", 0, 0, 0], ["F", "4e", 0, 0, 0.2735], ["F", "8h", 0.1093, 0.2992, 0]]}}, "notes_on_the_results": {"notes": ["Another state ties with parallel spins, which are shown by convention.", "The lowest orders that were compared lie within 1 meV per magnetic atom of each other, so in this method the crystal would order only below about 10 K, if at all, unless other pairs of spins couple more strongly.", "Through its 8 F, Ag shares faces with 7 Ag and 2 Cu, edges with 2 Ag, and corners with 10 Ag and 2 Cu. Through its 6 F, Cu shares faces with 8 Ag, and corners with 8 Ag.", "The AgF in the mixture lies 20 meV per atom below a measured form, which is in space group Fm-3m (COD 9008598).", "The magnetic order is undecided, since the lowest states are too close to rank with confidence.", "The gap depends on the order: in r²SCAN+U and on the same k-points, another state, with opposed spins and no net moment, has a gap that is 0.06 eV wider.", "Occupations of the d shells' natural orbitals, out of 1 for each spin, with U = 3 eV on Cu: Cu, majority 1.00 × 4, 0.99 and minority 1.00 × 4, 0.22.", "The electrons with a U may settle in several states, and this is the lowest that a search found in this cell.", "The band gap is direct, at Γ. Both edges of the gap belong to the minority spin."]}, "run_times": {"relaxation_and_ground_state": ["The learned potential PET-MAD, first guess at the structure, which DFT may not use (22 atoms): 18 s on 4 vCPUs (AMD EPYC).", "r²SCAN+U single point, 10 runs: from 12 s (22 atoms, 36 k-points, light settings) to 68 s (44 atoms, 18 k-points, spin-polarised, light settings) on 4 vCPUs (AMD EPYC), summing to 4.4 min.", "r²SCAN+U single point, 6 runs (spin-polarised): from 16 s (22 atoms, 128 k-points) to 51 s (44 atoms, 64 k-points) on 16 vCPUs (AMD EPYC), summing to 3.1 min.", "r²SCAN+U search for the lowest filling of the orbitals, 2 runs (22 atoms, 3×3×3 k-mesh, spin-polarised, light settings): 23 to 93 s each on 4 vCPUs (AMD EPYC).", "r²SCAN+U relaxation (22 atoms, 54 k-points, spin-polarised, 6 steps): 22 s on 16 vCPUs (AMD EPYC).", "r²SCAN+U single point with band energies, 2 runs (22 atoms, 128 k-points, spin-polarised): 21 s (bands at 7 k-points) and 29 s (bands at 42 k-points) on 16 vCPUs.", "Together these used 95 vCPU-minutes."]}}